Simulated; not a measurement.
{"formula": "Mg2Ir2Ga", "space_group": "Immm", "property": "orbital make-up of the electronic states", "method": {"name": "r²SCAN, with Löwdin's projections of the states", "program": "our DFT code", "known_error": "In our tests on 61 crystals, our DFT code and VASP agreed within 0.05 eV on a centre and 1 point on a share nine times in ten, but another choice of orbitals often changes a share by 10 to 60% of itself, and typically moves a centre by 0.1 eV, or by 0.3 for an early metal's d and 0.7 for a metal's p."}, "notes": ["Our DFT code projects the states on free atoms' orbitals, made orthogonal by Löwdin's method, and our own script averages over energy, so counts and shares are approximate.", "A shell's centre is the mean energy of the middle 80% of its filled states, over all its element's atoms, and its marks are the means around their 10% and 90% points. Its count includes its share of the bonds, so a formally empty shell has one too.", "Energies are from the Fermi level, and states are counted down to −12 eV, or −17 for Ga 4s and Ga 4p. A shell may have gaps between its marks, so its centre is a mean and needn't be a level. Weight in a distant band can pull a mark far out, and the centre too.", "Densities of states are of both spins, and are converged to about 5%, except beside narrow peaks and in dips. Those at the Fermi level are averaged over about 0.1 eV, so beside a steep edge they take in its tail.", "The rest of the states lies in shells that aren't named, such as most elements' outer s, or in no orbital, as between the atoms. Most metals' empty p shells aren't projected on, so their neighbours' counts and shares take in part of that weight.", "These states are calculated without spin–orbit coupling, which would split Ir 5d."], "caution": "The crystal's structure or ground state is in some doubt; see the notes after the results.", "values": {"filled_shells": {"Ir 5d": {"electrons_per_atom": 8.4, "centre_eV": -2.49, "lower_mark_eV": -4.4, "upper_mark_eV": -0.9}, "Ga 4s": {"electrons_per_atom": 1.4, "centre_eV": -6.98, "lower_mark_eV": -8.8, "upper_mark_eV": -2.3}, "Ga 4p": {"electrons_per_atom": 2.5, "centre_eV": -3.78, "lower_mark_eV": -6.1, "upper_mark_eV": -1.3}}, "states_at_the_fermi_level_per_eV_per_atom": 0.33, "mean_states_per_eV_per_atom_in_ranges_from_the_fermi_level": {"−1.5 to 0 eV": 0.65, "−0.3 to 0 eV": 0.49, "0 to 0.3 eV": 0.3, "0 to 1.5 eV": 0.32}, "shares_at_the_fermi_level_percent": {"Ir 5d": 58, "Ga 4p": 13, "Ga 4s": 3, "the rest": 27}, "states_at_the_fermi_level_per_eV_per_atom_of_its_element": {"Ir 5d": 0.47, "Ga 4s": 0.052, "Ga 4p": 0.21}}, "structure": {"cell": {"a": 3.893, "b": 5.585, "c": 7.757}, "sites": [["Mg", "4i", 0, 0, 0.2988], ["Ir", "4g", 0, 0.2722, 0], ["Ga", "2b", 0, 0.5, 0.5]], "relaxed_in": "r²SCAN", "starting_structure": "a calculated one from the Alexandria database"}, "ground_state": {"method": "r²SCAN", "program": "our DFT code", "energy_above_hull_meV_per_atom": 36, "magnetic_order": "none"}, "notes_on_the_results": {"notes": ["Within 1.5 eV of the Fermi level the density of states, per eV and atom and averaged over about 0.1 eV, is highest (1.31) at the lower end of that range. Within 1.5 eV of the Fermi level it is lowest (0.30) at +0.20 eV.", "The remaining notes are on the crystal's structure and ground state.", "The crystal lies 36 meV per atom above another structure of this formula, one from OQMD in space group P4/mbm."]}, "run_times": {"this_property": ["Our DFT code, r²SCAN single point with density of states (5 atoms, 11×11×11 k-mesh, 21×21×21 k-mesh for the density of states): 27 s on 16 vCPUs (AMD EPYC)."]}}